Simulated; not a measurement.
{"formula": "Ta3O6N", "space_group": "Cm", "property": "lattice thermal conductivity", "of": {"temperature_K": 300}, "method": {"name": "harmonic phonons by finite displacements in r²SCAN", "program": "Our DFT code for the forces and phonopy 4.13 for the interpolation, with our own scripts for the force constants and sums", "known_error": "In our tests of r²SCAN, 11 of 136 crystals with a measured structure had an imaginary mode, and in 7 crystals whose lowest mode was at 20i to 73i cm⁻¹, VASP's lay within 9 cm⁻¹ of it."}, "notes": ["The values leave out spin–orbit coupling.", "The remaining notes are on the crystal's structure and ground state.", "The gap in r²SCAN is typically 20 to 30% too narrow, by our tests."], "caution": "Some of these results are doubtful; see the notes after them.", "structure": {"cell": {"a": 20.724, "b": 3.855, "c": 11.924, "beta": 120}, "sites": [["Ta", "2a", 0, 0, 0], ["Ta", "2a", 0.0238, 0, 0.7457], ["Ta", "2a", 0.1027, 0, 0.3717], ["Ta", "2a", 0.2098, 0, 0.7411], ["Ta", "2a", 0.6284, 0, 0.0036], ["Ta", "2a", 0.7354, 0, 0.3705], ["Ta", "2a", 0.8113, 0, 0.0002], ["Ta", "2a", 0.8391, 0, 0.7391], ["Ta", "2a", 0.9199, 0, 0.373], ["O", "2a", 0.0184, 0, 0.3846], ["O", "2a", 0.0474, 0, 0.1844], ["O", "2a", 0.1269, 0, 0.7587], ["O", "2a", 0.1661, 0, 0.5629], ["O", "2a", 0.2104, 0, 0.37], ["O", "2a", 0.2946, 0, 0.9596], ["O", "2a", 0.3216, 0, 0.7477], ["O", "2a", 0.4187, 0, 0.3721], ["O", "2a", 0.5175, 0, 0.0019], ["O", "2a", 0.5477, 0, 0.7915], ["O", "2a", 0.6287, 0, 0.3742], ["O", "2a", 0.6715, 0, 0.1816], ["O", "2a", 0.7153, 0, 0.9959], ["O", "2a", 0.7904, 0, 0.559], ["O", "2a", 0.8199, 0, 0.3586], ["O", "2a", 0.8718, 0, 0.1776], ["O", "2a", 0.8957, 0, 0.9591], ["O", "2a", 0.9689, 0, 0.5671], ["N", "2a", 0.0923, 0, 0.969], ["N", "2a", 0.7481, 0, 0.7832], ["N", "2a", 0.9438, 0, 0.7915]], "relaxed_in": "r²SCAN", "starting_structure": "a calculated one from the Materials Project"}, "values": {"conductivity_W_per_m_K": null}, "ground_state": {"method": "r²SCAN", "program": "our DFT code", "energy_above_hull_meV_per_atom": 9, "magnetic_order": "none"}, "notes_on_the_results": {"notes": ["No conductivity was calculated, since the Boltzmann equation needs every phonon to be real.", "There are imaginary modes at 4 of the 6 wavevectors that were calculated. The lowest calculated mode is 35i cm⁻¹ at Γ. It has 98% of its kinetic energy on Ta, and moves the atoms mostly along b. Ta moves furthest. So the crystal would distort at 0 K, unless zero-point motion prevents it. Heat can make such a structure stable, which harmonic phonons can't show."]}, "run_times": {"this_property": ["Our DFT code, r²SCAN single point, 481 runs: from 13 s (30 atoms, 64 k-points) to 59 s (60 atoms, 32 k-points) on 16 vCPUs, summing to 4.7 h.", "Our DFT code, r²SCAN DFPT permittivity and Born charges with their ground state (30 atoms, 40 k-points, further k-points of its own for the field's response): 4 s on one H100 GPU.", "phonopy, phonon spectrum and thermal properties from given force constants (30 atoms): 14 s on 4 vCPUs (AMD EPYC).", "phonopy, phonon density of states from given force constants (30 atoms): 7 s on 4 vCPUs (AMD EPYC).", "Together these used 76 vCPU-hours and 4 s of an H100."]}}